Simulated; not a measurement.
{"formula": "CdC12N2H10Br2", "space_group": "P-1", "property": "refractive index and optical absorption", "method": {"name": "r²SCAN+rVV10 by independent particles, moved to HSE06's gap, without excitons, local fields, phonons or spin–orbit coupling", "program": "dft", "known_error": "In our tests on 54 crystals with direct gaps over 1.2 eV, it missed the refractive index measured below the gap by 3% on average, while Abbe numbers were about a quarter too high, and absorption near the edge was often only half the measured."}, "notes": ["Local fields would lower the index and the absorption most for light polarised perpendicular to its layers. In our tests on four layered semiconductors, that index less the one within the layers was 0.2 to 0.6 too high, so a large birefringence may be half the real one, and a small one many times too small or of the wrong sign.", "The onsets share the error of HSE06's gap. In our tests on 150 semiconductors to which it gave 1 to 4 eV, HSE06 missed the measured gap by 0.3 eV on average, and was up to about 1 eV too narrow in ionic ones.", "Coordinates of k are in the reciprocal axes of the conventional cell.", "The remaining notes are on the crystal's structure and ground state.", "The gap in r²SCAN+rVV10 is typically 20 to 30% too narrow, by our tests."], "values": {"refractive_index_at_long_wavelengths": 1.95, "electronic_permittivity": 3.81, "refractive_index_at_589_nm": 2.07, "refractive_index_at_589_nm_by_polarisation": {"at 29° from a": 1.7, "at 44° from c": 2.0, "at 31° from b": 2.44}, "birefringence_at_long_wavelengths": 0.552, "birefringence_at_589_nm": 0.741, "abbe_number": 8.9, "onset_of_direct_absorption_at_1_per_μm_eV": 3.19, "onset_above_band_gap_eV": 0.0, "onset_of_direct_absorption_at_10_per_μm_eV": 3.25, "direct_absorption_at_589_nm_per_μm": 0, "efficiency_of_an_ideal_solar_cell_0.5_μm_thick_by_direct_absorption_percent": 2.9}, "structure": {"cell": {"a": 3.866, "b": 8.739, "c": 9.343, "alpha": 77.65, "beta": 86.9, "gamma": 82.24}, "sites": [["N", "2i", 0.0608, 0.8333, 0.8277], ["H", "2i", 0.1381, 0.3499, 0.0294], ["H", "2i", 0.1403, 0.5176, 0.2108], ["H", "2i", 0.176, 0.6258, 0.3904], ["H", "2i", 0.2823, 0.8492, 0.4724], ["H", "2i", 0.2613, 1.003, 0.6696], ["Cd", "1a", 0, 0, 0], ["C", "2i", 0.0447, 0.3107, 0.141], ["C", "2i", 0.0653, 0.5687, 0.4943], ["C", "2i", 0.0467, 0.4035, 0.2435], ["C", "2i", 0.068, 0.6528, 0.6122], ["C", "2i", 0.1862, 0.8012, 0.5819], ["C", "2i", 0.1757, 0.8869, 0.6908], ["Br", "2i", 0.5285, 0.8109, 0.1658]], "relaxed_in": "r²SCAN+rVV10", "starting_structure": "a measured one from the Crystallography Open Database"}, "ground_state": {"method": "r²SCAN+rVV10", "program": "dft", "energy_above_hull_meV_per_atom": 191, "magnetic_order": "none"}, "notes_on_the_results": {"notes": ["Every transition is moved up by 0.70 eV, which makes the least direct gap 3.19 eV, as in HSE06. That is also its band gap.", "The transition across r²SCAN+rVV10's least direct gap, at the zone-boundary point k = (0, 0, 0.5), is weak: its Kane energy 2|p|²/m is 0.65 eV, as a mean over polarisations. The first transition at that point whose mean Kane energy is 1 eV or more lies 0.12 eV higher. But absorption is strong just above that gap, so the transition across the least direct gap doesn't describe the edge.", "Some polarisation reaches 1 per μm at 3.19 eV, and at 3.71 eV all of them do, a spread of 0.53 eV. The first polarisation lies at 23° from b and the last at 25° from a, 77° apart.", "Up to 10 eV, the mean ε₂, smoothed, has 5 peaks, of which the lowest in energy and the most prominent are 4.4 at 3.5 eV, 5.5 at 6.3 eV, 3.7 at 7.9 eV and 2.4 at 9.2 eV.", "Sunlight (AM1.5G) offers 1.1 mA/cm² above the band gap of 3.19 eV, of which a film 500 nm thick on a mirror, with no reflection at its front, absorbs 1.1. With only the radiative loss of a perfect absorber with that gap, a film's efficiency would be 2.9%."]}, "run_times": {"this_property": ["HSE06 single point with band energies (27 atoms, 36 k-points, bands at 5 k-points): 28 s on 16 vCPUs (AMD EPYC).", "r²SCAN+rVV10 single point with independent-particle optics, 2 runs (27 atoms, 63 k-points): 16 s (1 k-point for the optics, 37 empty bands) and 2.2 min (71 empty bands) on 16 vCPUs (AMD EPYC).", "Together these used 47 vCPU-minutes."]}}